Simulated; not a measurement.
{"series": "Guests put into the same voids of amorphous Mo₂C, in which only the guest changes", "guest": "Ta", "host": "amorphous Mo₂C", "what": "One extra Ta atom, put in turn into each cell's roomiest void and the roomiest that lies 4.5 Å or more from that, and the lowest way that was found out of the place in which it comes to rest. That can be the site of a host atom, which it has pushed away. These are single hops, often uphill or with neighbours moving too, and not a path across the film.", "method": "Plane-wave PAW DFT in our DFT code, in neutral cells at the host's own lattice, with a Gaussian smearing of 0.1 eV and no vibrational terms. r²SCAN relaxed the atoms to about 0.025 eV/Å, and ran climbing-image elastic bands to 0.06, at the one k-point (¼, ¼, ¼) and without the program's default test that a top has only one unstable direction. Its energies are single points with a search for lower electronic states, on a shifted 2×2×2 mesh, with a smooth cutoff centred on 510 eV, and are extrapolated to no smearing. PBEsol and RPBE have the same structures, scaled to the host's volume in that functional, with no relaxation or search of their own, so a very low barrier can come out negative. They start from r²SCAN's state, or for a foreign guest from V to Ni afresh, with a moment on it.", "search": "The learned potential PET-MAD-S 1.6 let the guest fall, up to six times, to any lower state that it found within 2 Å or behind a barrier under 0.3 eV. It then pulled it in up to 16 directions until it rested in a well 2 Å or more away, and relaxed up to six of those paths. r²SCAN ran up to four of the lowest. From r²SCAN's start, another learned potential then made bands to up to 32 points around the guest, and r²SCAN ran up to three of the lowest. Where r²SCAN met a lower start, both searches proposed again from there, for up to six rounds in all. r²SCAN's lowest band from the last start that moves the guest 1.8 Å or more is given, with any that ends in a well preferred. In 2 of the voids a like guest's result pointed to a much lower path or site, so its path, or its whole structure with this guest in its place, was tried too, with more rounds from any lower start. ", "definitions": "The solution energy is the cell's with the guest, less the host's and that of an atom of the guest's element. Where the host relaxed to a lower state once the guest was taken out, that state is the reference (host_settled_by_eV). The barrier is the path's top over its start, and the top over the element is the sum of those two. Any settling of the glass along the path counts in its top and end. An element's reference is its crystal, relaxed in each functional: body-centred cubic Ta. A rate is (kT/h) exp(−barrier/kT), with that prefactor assumed, for a guest that is already at the start. It ignores the hop back, and so is no rate of diffusion. Neighbours lie within 0.45 Å of the sum of the two covalent radii. Charges and volumes are Bader's, and are null where the program warned of unstable basins at or beside the guest, and for Be, whose charges proved erratic. Moments are Hirshfeld's, and in a host that is otherwise no magnet a small one on the cell alone may be an artefact. atoms_near lists those within 3.6 Å of the guest, by their x, y and z from it in Å. band is at the one k-point, and gives each image's distance of the guest from its start in Å, and its energy in eV. Of the other bands, an unfinished one was usually stopped as too high, so its top is no saddle, and one to no well ends under 0.05 eV below its top. band's_warnings are the program's own codes. estimated_change_at_a_relaxed_volume_eV comes from the pressures and the bulk modulus, and isn't included in any value.", "lab_check": "This missed its check. It rests on three loose measurements of Cu's activation energy, with a mark of 25% on average. The last probably includes the energy of solution, and our mean top over the element is 58% under it. We found no value that we could use for amorphous Ta–N, Ta–Si–N, Ti–Si–N, W–N or a carbide. In 32 scored cases in metallic glasses the same barrier was on average 53% off, and too low in all. So these single hops' barriers and rates shouldn't be taken for those of long-range diffusion. No solution energy was checked.", "known_errors": "Sites differ, so in nitrides and carbides a case's mean solution energy has a standard error of about 0.24 eV (34% of its typical size), and its mean barrier one of 0.23 eV (18%). In other hosts those are 0.16 eV (26%) and 0.18 eV (16%). A missed path leaves a barrier too high, and a missed site leaves a solution energy too high and usually its barrier too low. A settling of the glass that no run exposed counts as binding, and leaves a solution energy too low. The later rounds of the search lowered the first round's top by over 0.1 eV in 161 of 791 voids. In 5% of hops the motion across the top is chiefly the host's, so the barrier of the guest's own step may differ. In 15 cases, a search twice as hard from another seed moved 90 solution energies by a mean of 0.24 eV (31% of their mean size): 22 down and 14 up by over 0.1 eV, and at worst by 2.0. It moved 88 barriers by a mean of 0.29 eV (22% of their mean size): 22 down and 24 up by over 0.1 eV, and at worst by 2.5. It moved those 15 cases' mean barriers by a mean of 0.16 eV (12% of their mean size). Going from the one k-point to the mesh moved 1309 barriers of voids and vacancies by a mean of 0.05 eV (5% of their mean size), and a 3×3×3 mesh then moved 16 voids' barriers by a mean of 0.02 eV (1% of their mean size). VASP's r²SCAN, on the same structures, differed from 23 barriers by a mean of 0.005 eV (0.5% of their mean size). The test of a top's order left 13 voids' barriers unchanged, 12 of them in metallic glasses. Three more, in trial cells of nitrides, gave no comparison, as the repeat found a lower start. No larger cell was tried.", "the_host": {"cells": "3 periodic cells with no surface, chosen from four or five for a low energy and no strong Bragg peak, though so small a cell can be partly ordered or demixed. Learned potentials quenched them from the melt (NEP89, under 1 GPa, at about 40 and 200 K/ps). The learned PET-MAD-S 1.6 annealed each briefly and kept whichever of 470 or more local disturbances, swaps of unlike atoms among them, lowered it, and r²SCAN relaxed it to about zero stress. Such a glass can still settle further, and a deposited film can be more porous, less pure or crystalline.", "atoms_in_a_cell": {"C": 36, "Mo": 72}, "in_r²SCAN_without_spin": {"density_g_cm3": 9.02, "one_cell's_rough_bulk_modulus_GPa": 280, "states_at_the_Fermi_level_per_eV_and_atom": 0.53, "mean_Bader_charges_e": {"C": -1.48, "Mo": 0.74}}}, "over_the_voids": {"solution_energy_eV": {"count": 6, "mean": {"r²SCAN": 0.46, "PBEsol": 0.4, "RPBE": 0.47}, "r²SCAN's_range": [-0.32, 1.85], "r²SCAN's_standard_error": 0.33, "methods'_agreement_beyond_0.05_eV": {"on_each_member's_sign": {"agree": 5, "disagree": 0, "too_close_to_tell": 1}, "on_each_pair's_order": {"agree": 14, "disagree": 1}}}, "barrier_eV": {"count": 6, "mean": {"r²SCAN": 2.32, "PBEsol": 2.26, "RPBE": 2.25}, "r²SCAN's_range": [1.36], "r²SCAN's_standard_error": 0.29, "methods'_agreement_beyond_0.05_eV": {"on_each_member's_sign": {"agree": 6, "disagree": 0}, "on_each_pair's_order": {"agree": 14, "disagree": 1}}}, "top_over_the_element_eV": {"count": 6, "mean": {"r²SCAN": 2.78, "PBEsol": 2.67, "RPBE": 2.71}, "r²SCAN's_range": [1.59, 3.46], "r²SCAN's_standard_error": 0.27, "methods'_agreement_beyond_0.05_eV": {"on_each_member's_sign": {"agree": 6, "disagree": 0}, "on_each_pair's_order": {"agree": 12, "disagree": 0, "too_close_to_tell": 3}}}}, "voids": [{"cell": 1, "doubts": ["Some of these results are doubtful; see the notes after them."], "solution_energy_eV": {"r²SCAN": -0.32, "PBEsol": -0.16, "RPBE": -0.17}, "barrier_eV": {"r²SCAN": 2.95, "PBEsol": 2.83, "RPBE": 2.88}, "top_over_the_element_eV": {"r²SCAN": 2.63, "PBEsol": 2.67, "RPBE": 2.7}, "end_over_start_eV": {"r²SCAN": 2.37, "PBEsol": 2.47, "RPBE": 2.32}, "log10_of_the_hop's_rate_per_s": {"100 °C": {"r²SCAN": -26.9, "PBEsol": -25.4, "RPBE": -26.0, "spread": 1.5}, "400 °C": {"r²SCAN": -8.9, "PBEsol": -8.1, "RPBE": -8.4, "spread": 0.8}}, "in_r²SCAN": {"start's_distance_from_the_void_Å": 1.3, "at_the_start": {"neighbours": {"C": {"count": 2, "shortest_Å": 2.17, "mean_Å": 2.17}, "Mo": {"count": 11, "shortest_Å": 2.67, "mean_Å": 3.0}}, "charge_e": 1.06, "volume_Å³": 14.6, "moment_μB": 0.0}, "host_atoms_displaced_over_1_Å_at_the_start": {"C": 2, "Mo": 2}, "rise_in_the_cell's_pressure_on_insertion_GPa": 3.74, "estimated_change_at_a_relaxed_volume_eV": {"solution_energy": -0.21, "barrier": 0.05}, "at_the_top": {"neighbours": {"C": {"count": 5, "shortest_Å": 2.2, "mean_Å": 2.46}, "Mo": {"count": 12, "shortest_Å": 2.62, "mean_Å": 3.1}}, "charge_e": 1.33, "volume_Å³": 13.4, "moment_μB": 0.0, "atoms_near": "C -0.01 -1.93 -1.07; C 1.60 0.97 -1.23; C 0.81 1.28 1.74; Mo -0.66 2.42 0.76; Mo 1.67 -1.04 -1.89; C -2.36 1.27 0.63; C 2.32 -1.44 0.51; Mo -0.66 -0.12 2.73; Mo -1.35 -2.45 0.44; Mo 2.68 0.67 0.63; Mo -1.58 -1.03 -2.31; Mo -0.04 1.48 -2.62; Mo 1.27 -1.77 2.30; Mo -2.93 1.24 -1.36; C -2.85 -1.85 -0.72; Mo -3.32 -0.55 1.15; Mo 1.44 -3.26 -0.16"}, "moving_most_across_the_top": "C, 2.8 Å from the guest", "at_the_end": {"neighbours": {"C": {"count": 4, "shortest_Å": 2.14, "mean_Å": 2.18}, "Mo": {"count": 12, "shortest_Å": 2.72, "mean_Å": 3.09}}, "charge_e": 1.56, "volume_Å³": 12.4, "moment_μB": 0.0}, "jump_Å": 2.42, "neighbours_left_behind": 7, "other_atoms_that_moved_over_1_Å": ["Mo 1.7", "C 1.4", "Mo 1.3", "Mo 1.3", "Mo 1.2", "Mo 1.1"], "band": [[0.0, 0.0], [0.7, 1.4], [0.9, 2.41], [1.2, 2.11], [1.2, 2.27], [1.3, 2.64], [1.9, 2.88], [1.9, 2.97], [2.1, 2.6], [2.4, 2.53], [2.4, 2.27]], "other_bands'_tops_eV": ["3.58 (unfinished)", "3.72 (unfinished)", "4.03 (unfinished)", "4.86 (unfinished)"], "moved_with_spin": false, "rise_in_the_cell's_pressure_from_start_to_top_GPa": -0.45}, "notes_on_the_results": {"doubts": ["The motion across the top is chiefly that of other atoms, so the barrier of the hopping atom's own step may differ."]}}, {"cell": 1, "solution_energy_eV": {"r²SCAN": 0.3, "PBEsol": 0.37, "RPBE": 0.44}, "barrier_eV": {"r²SCAN": 2.52, "PBEsol": 2.61, "RPBE": 2.36}, "top_over_the_element_eV": {"r²SCAN": 2.82, "PBEsol": 2.98, "RPBE": 2.8}, "end_over_start_eV": {"r²SCAN": 0.27, "PBEsol": 0.28, "RPBE": 0.23}, "log10_of_the_hop's_rate_per_s": {"100 °C": {"r²SCAN": -21.1, "PBEsol": -22.4, "RPBE": -19.0, "spread": 3.4}, "400 °C": {"r²SCAN": -5.7, "PBEsol": -6.4, "RPBE": -4.5, "spread": 1.9}}, "in_r²SCAN": {"start's_distance_from_the_void_Å": 0.6, "at_the_start": {"neighbours": {"C": {"count": 3, "shortest_Å": 2.18, "mean_Å": 2.36}, "Mo": {"count": 10, "shortest_Å": 2.59, "mean_Å": 2.83}}, "charge_e": 0.98, "volume_Å³": 13.6, "moment_μB": 0.0, "atoms_near": "C -0.24 2.13 -0.39; C 0.92 -1.98 -0.94; C -0.29 -1.62 1.91; Mo 0.94 0.11 2.41; Mo 2.18 -0.17 -1.45; Mo -1.26 -2.33 0.00; Mo -1.96 -0.09 1.90; Mo -0.40 -1.39 -2.43; Mo -2.31 1.60 -0.52; Mo 1.77 2.24 0.28; Mo 0.16 1.78 -2.38; Mo 1.69 -2.25 1.03; Mo -0.80 2.64 1.57; C -2.94 -1.31 0.38"}, "host_atoms_displaced_over_1_Å_at_the_start": {"C": 1}, "rise_in_the_cell's_pressure_on_insertion_GPa": 3.51, "estimated_change_at_a_relaxed_volume_eV": {"solution_energy": -0.18, "barrier": -0.13}, "at_the_top": {"neighbours": {"C": {"count": 3, "shortest_Å": 2.15, "mean_Å": 2.24}, "Mo": {"count": 12, "mean_Å": 3.06}}, "charge_e": 1.27, "volume_Å³": 13.4, "moment_μB": 0.0, "atoms_near": "C 1.41 1.62 0.05; C -2.20 0.53 -0.08; C -0.99 -1.93 0.74; Mo -0.78 2.53 0.03; Mo -1.55 -1.58 -1.47; Mo -0.07 -0.77 2.55; Mo 0.91 -2.69 0.52; Mo 1.94 1.09 -1.84; Mo 0.97 1.92 2.14; Mo -0.13 0.06 -3.04; Mo 1.46 -2.04 -1.83; Mo -2.62 -0.88 1.47; Mo 2.55 -0.52 2.26; Mo -2.67 1.43 -1.90"}, "moving_most_across_the_top": "C, 2.3 Å from the guest", "at_the_end": {"neighbours": {"C": {"count": 3, "shortest_Å": 2.1, "mean_Å": 2.18}, "Mo": {"count": 14, "shortest_Å": 2.76, "mean_Å": 3.16}}, "charge_e": 1.43, "volume_Å³": 13.4, "moment_μB": 0.0}, "jump_Å": 2.34, "neighbours_left_behind": 5, "other_atoms_that_moved_over_1_Å": ["Mo 2.6", "Mo 2.4", "Mo 2.1", "C 1.1"], "band": [[0.0, 0.0], [0.2, 0.6], [0.7, 1.68], [1.2, 2.02], [1.7, 2.45], [2.0, 2.48], [2.2, 2.01], [2.2, 1.61], [2.3, 0.49], [2.3, 0.24], [2.3, 0.21]], "other_bands'_tops_eV": ["5.05 (unfinished)", "6.14 (unfinished)"], "moved_with_spin": false, "rise_in_the_cell's_pressure_from_start_to_top_GPa": 1.1}}, {"cell": 2, "took_the_site_of_a_host_atom": "Mo", "solution_energy_eV": {"r²SCAN": 0.23, "PBEsol": -0.03, "RPBE": 0.16}, "barrier_eV": {"r²SCAN": 1.36, "PBEsol": 1.37, "RPBE": 1.25}, "top_over_the_element_eV": {"r²SCAN": 1.59, "PBEsol": 1.34, "RPBE": 1.42}, "end_over_start_eV": {"r²SCAN": 0.15, "PBEsol": 0.07, "RPBE": 0.18}, "log10_of_the_hop's_rate_per_s": {"100 °C": {"r²SCAN": -5.4, "PBEsol": -5.7, "RPBE": -4.0, "spread": 1.7}, "400 °C": {"r²SCAN": 3.0, "PBEsol": 2.9, "RPBE": 3.8, "spread": 0.9}}, "in_r²SCAN": {"start's_distance_from_the_void_Å": 2.2, "at_the_start": {"neighbours": {"C": {"count": 2, "shortest_Å": 2.17, "mean_Å": 2.21}, "Mo": {"count": 12, "shortest_Å": 2.47, "mean_Å": 2.98}}, "charge_e": 1.05, "volume_Å³": 14.1, "moment_μB": 0.0}, "host_atoms_displaced_over_1_Å_at_the_start": {"C": 7, "Mo": 2}, "rise_in_the_cell's_pressure_on_insertion_GPa": 3.34, "estimated_change_at_a_relaxed_volume_eV": {"solution_energy": -0.16, "barrier": -0.09}, "at_the_top": {"neighbours": {"C": {"count": 2, "shortest_Å": 2.12, "mean_Å": 2.17}, "Mo": {"count": 10, "shortest_Å": 2.58, "mean_Å": 2.91}}, "charge_e": 1.03, "volume_Å³": 14.1, "moment_μB": 0.0, "atoms_near": "C 1.96 0.55 -0.59; C -0.01 -1.55 -1.58; Mo 0.57 -1.86 1.70; Mo -2.58 0.46 0.53; Mo 2.13 0.83 1.45; Mo -1.51 -0.32 -2.27; Mo -0.56 1.38 2.40; Mo 1.39 -0.03 -2.49; C -0.12 1.34 -2.67; Mo -1.47 -2.61 -0.23; Mo -0.28 2.93 -0.91; Mo 1.55 -2.73 -0.85; Mo -1.90 -1.41 2.33"}, "moving_most_across_the_top": "the guest", "at_the_end": {"neighbours": {"C": {"count": 2, "shortest_Å": 2.13, "mean_Å": 2.18}, "Mo": {"count": 11, "shortest_Å": 2.54, "mean_Å": 2.94}}, "charge_e": 1.02, "volume_Å³": 14.2, "moment_μB": 0.0}, "jump_Å": 2.71, "neighbours_left_behind": 7, "other_atoms_that_moved_over_1_Å": ["Mo 2.1", "C 1.5", "Mo 1.4", "C 1.3", "Mo 1.2", "C 1.1", "C 1.1"], "band": [[0.0, 0.0], [0.1, 0.15], [0.7, 0.94], [0.9, 1.32], [1.6], [2.0, 0.97], [2.0, 0.9], [2.2, 0.91], [2.7, 0.67], [2.7, 0.88], [2.7, 0.4]], "other_bands'_tops_eV": ["2.31", "2.72 (unfinished)", "3.57 (unfinished)"], "moved_with_spin": false, "rise_in_the_cell's_pressure_from_start_to_top_GPa": 0.82}}, {"cell": 2, "doubts": ["Some of these results are doubtful; see the notes after them."], "solution_energy_eV": {"r²SCAN": 1.85, "PBEsol": 1.69, "RPBE": 1.79}, "barrier_eV": {"r²SCAN": 1.61, "PBEsol": 1.65, "RPBE": 1.55}, "top_over_the_element_eV": {"r²SCAN": 3.46, "PBEsol": 3.33, "RPBE": 3.34}, "end_over_start_eV": {"r²SCAN": 0.89, "PBEsol": 0.88, "RPBE": 0.91}, "log10_of_the_hop's_rate_per_s": {"100 °C": {"r²SCAN": -8.8, "PBEsol": -9.3, "RPBE": -8.0, "spread": 1.3}, "400 °C": {"r²SCAN": 1.1, "PBEsol": 0.8, "RPBE": 1.6, "spread": 0.8}}, "in_r²SCAN": {"start's_distance_from_the_void_Å": 2.6, "at_the_start": {"neighbours": {"C": {"count": 3, "shortest_Å": 2.13, "mean_Å": 2.22}, "Mo": {"count": 10, "shortest_Å": 2.57, "mean_Å": 2.86}}, "charge_e": 1.23, "volume_Å³": 12.7, "moment_μB": 0.0}, "host_atoms_displaced_over_1_Å_at_the_start": {"Mo": 2}, "rise_in_the_cell's_pressure_on_insertion_GPa": 3.54, "estimated_change_at_a_relaxed_volume_eV": {"solution_energy": -0.18, "barrier": -0.04}, "at_the_top": {"neighbours": {"C": {"count": 4, "shortest_Å": 2.14, "mean_Å": 2.33}, "Mo": {"count": 11, "shortest_Å": 2.6, "mean_Å": 3.08}}, "charge_e": 1.45, "volume_Å³": 13.0, "moment_μB": 0.0, "atoms_near": "C 1.76 -0.59 1.06; C -1.13 -1.38 -1.24; C -1.82 0.47 1.17; Mo 0.95 -1.45 -1.94; Mo -0.71 2.43 0.75; C 2.05 0.75 -1.73; Mo -1.22 -1.45 2.10; Mo 1.39 1.20 2.19; Mo -0.37 -2.96 -0.01; Mo -1.42 -0.05 -2.77; Mo -2.93 -1.08 -0.24; C -0.44 1.88 -2.60; Mo 3.24 0.06 -0.22; C 0.17 -0.36 3.33; Mo 2.36 -2.48 0.24; Mo 2.12 2.69 -0.41; Mo -2.04 2.42 -1.62"}, "moving_most_across_the_top": "the guest", "at_the_end": {"neighbours": {"C": {"count": 4, "shortest_Å": 2.11, "mean_Å": 2.18}, "Mo": {"count": 11, "shortest_Å": 2.67, "mean_Å": 3.03}}, "charge_e": 1.5, "volume_Å³": 12.4, "moment_μB": 0.0}, "jump_Å": 2.88, "neighbours_left_behind": 8, "other_atoms_that_moved_over_1_Å": ["Mo 2.5", "Mo 1.6", "C 1.0"], "band": [[0.0, 0.0], [0.3, -0.02], [0.7, 0.94], [0.9, 1.12], [1.5, 1.65], [2.5, 1.14], [3.0, -0.4], [3.1, -1.18], [2.9, -0.07], [2.9, 0.03], [2.9, 0.92]], "band's_warnings": ["neb_end_point"], "other_bands'_tops_eV": ["1.83", "1.84 (unfinished)", "1.84 (unfinished)", "3.05 (unfinished)"], "moved_with_spin": false, "rise_in_the_cell's_pressure_from_start_to_top_GPa": 0.38}, "notes_on_the_results": {"doubts": ["Between its ends the band dips 1.2 eV below both, so the barrier isn't that of leaving the lowest state on the way."]}}, {"cell": 3, "solution_energy_eV": {"r²SCAN": -0.23, "PBEsol": -0.32, "RPBE": -0.25}, "barrier_eV": {"PBEsol": 2.96, "RPBE": 2.98}, "top_over_the_element_eV": {"PBEsol": 2.64, "RPBE": 2.72}, "end_over_start_eV": {"PBEsol": 1.77, "RPBE": 1.97}, "log10_of_the_hop's_rate_per_s": {"100 °C": {"r²SCAN": -28.7, "PBEsol": -27.1, "RPBE": -27.3, "spread": 1.6}, "400 °C": {"r²SCAN": -9.9, "PBEsol": -9.0, "RPBE": -9.1, "spread": 0.9}}, "in_r²SCAN": {"start's_distance_from_the_void_Å": 0.8, "at_the_start": {"neighbours": {"C": {"count": 5, "shortest_Å": 2.16, "mean_Å": 2.26}, "Mo": {"count": 12, "shortest_Å": 2.8, "mean_Å": 3.16}}, "charge_e": 1.73, "volume_Å³": 12.7, "moment_μB": 0.0}, "host_atoms_displaced_over_1_Å_at_the_start": {"Mo": 2}, "rise_in_the_cell's_pressure_on_insertion_GPa": 4.24, "estimated_change_at_a_relaxed_volume_eV": {"solution_energy": -0.26, "barrier": 0.06}, "at_the_top": {"neighbours": {"C": {"count": 3, "shortest_Å": 2.03, "mean_Å": 2.12}, "Mo": {"count": 11, "shortest_Å": 2.69, "mean_Å": 3.13}}, "charge_e": 1.51, "volume_Å³": 13.4, "moment_μB": 0.0, "atoms_near": "C -0.52 -1.96 -0.15; C 2.11 0.40 -0.18; C -0.54 1.13 1.76; Mo -1.15 2.43 0.14; Mo 1.54 0.23 -2.35; Mo 1.60 1.81 1.45; Mo 2.46 -0.88 1.47; Mo -0.27 -2.20 2.03; Mo -1.07 1.23 -2.58; Mo -0.81 -1.86 -2.28; C -2.70 1.16 -1.02; Mo 1.04 2.93 -1.33; Mo -3.03 -0.80 -1.43; Mo 0.71 0.27 3.40; C 2.31 -1.65 -2.17"}, "moving_most_across_the_top": "the guest", "at_the_end": {"neighbours": {"C": {"count": 3, "shortest_Å": 2.05, "mean_Å": 2.13}, "Mo": {"count": 11, "shortest_Å": 2.69, "mean_Å": 3.08}}, "charge_e": 1.48, "volume_Å³": 13.3, "moment_μB": 0.0}, "jump_Å": 2.23, "neighbours_left_behind": 10, "other_atoms_that_moved_over_1_Å": ["Mo 2.8", "C 1.9", "C 1.5", "Mo 1.4", "C 1.4", "C 1.3", "Mo 1.2", "Mo 1.1", "C 1.1", "Mo 1.1", "Mo 1.0"], "band": [[0.0, 0.0], [0.4, 1.04], [0.2, 2.36], [0.3, 1.56], [0.8, 2.4], [2.3, 3.14], [2.2, 2.08]], "other_bands'_tops_eV": ["5.91 (unfinished)", "7.88 (unfinished)"], "moved_with_spin": false, "rise_in_the_cell's_pressure_from_start_to_top_GPa": -0.47}}, {"cell": 3, "solution_energy_eV": {"r²SCAN": 0.92, "PBEsol": 0.88, "RPBE": 0.83}, "barrier_eV": {"r²SCAN": 2.42, "PBEsol": 2.16, "RPBE": 2.47}, "top_over_the_element_eV": {"r²SCAN": 3.34, "PBEsol": 3.04, "RPBE": 3.3}, "end_over_start_eV": {"r²SCAN": -0.72, "PBEsol": -0.92, "RPBE": -0.56}, "log10_of_the_hop's_rate_per_s": {"100 °C": {"r²SCAN": -19.8, "PBEsol": -16.3, "RPBE": -20.5, "spread": 4.2}, "400 °C": {"r²SCAN": -5.0, "PBEsol": -3.0, "RPBE": -5.4, "spread": 2.4}}, "in_r²SCAN": {"start's_distance_from_the_void_Å": 1.1, "at_the_start": {"neighbours": {"C": {"count": 3, "shortest_Å": 2.05, "mean_Å": 2.24}, "Mo": {"count": 11, "mean_Å": 2.97}}, "charge_e": 1.19, "volume_Å³": 13.3, "moment_μB": 0.0}, "host_atoms_displaced_over_1_Å_at_the_start": {"C": 1, "Mo": 3}, "rise_in_the_cell's_pressure_on_insertion_GPa": 4.58, "estimated_change_at_a_relaxed_volume_eV": {"solution_energy": -0.3, "barrier": 0.18}, "at_the_top": {"neighbours": {"C": {"count": 2, "shortest_Å": 2.29, "mean_Å": 2.33}, "Mo": {"count": 11, "shortest_Å": 2.59, "mean_Å": 2.99}}, "charge_e": 0.85, "volume_Å³": 15.2, "moment_μB": 0.0, "atoms_near": "C 0.85 -2.02 0.66; C 1.48 0.67 1.71; Mo 1.92 -1.27 -1.19; Mo -0.29 -0.80 2.50; Mo 0.86 1.57 -2.01; Mo 0.39 2.49 1.05; Mo -0.62 -0.93 -2.52; Mo -2.09 0.90 1.56; Mo -1.94 -2.26 0.45; Mo 3.04 1.02 0.07; Mo 2.77 -1.14 1.67; Mo 0.14 -3.37 -0.90; C 1.69 0.16 3.11; C -1.81 3.00 0.78"}, "moving_most_across_the_top": "Mo, 2.8 Å from the guest", "at_the_end": {"neighbours": {"C": {"count": 3, "shortest_Å": 2.25, "mean_Å": 2.29}, "Mo": {"count": 13, "shortest_Å": 2.72, "mean_Å": 3.06}}, "charge_e": 1.25, "volume_Å³": 14.3, "moment_μB": 0.0}, "jump_Å": 2.7, "neighbours_left_behind": 8, "other_atoms_that_moved_over_1_Å": ["Mo 2.7", "Mo 1.5", "C 1.3", "Mo 1.0"], "band": [[0.0, 0.0], [0.1, 0.3], [0.5, 1.52], [0.9, 2.32], [0.9], [1.0, 2.47], [2.1, 1.44], [2.6, -0.15], [2.6, -0.19], [2.6, -0.18], [2.7, -0.63]], "other_bands'_tops_eV": ["2.84", "2.86 (unfinished)", "3.33 (unfinished)", "5.30 (unfinished)"], "moved_with_spin": false, "rise_in_the_cell's_pressure_from_start_to_top_GPa": -1.64}}], "run_times": ["a search for paths on the learned potential PET-MAD-S 1.6 (109 atoms): 3,293 s on 16 vCPUs (Intel Xeon).", "r²SCAN relaxations and elastic bands in our DFT code, for a guest in a void, 18 runs (109 atoms): 26 to 128 s each on one H100.", "searches for saddles and their ends with a learned potential, and not DFT, 8 runs (109 atoms): 37 to 168 s each on one shared H100.", "searches for lower electronic states, and single points in r²SCAN, PBEsol and RPBE, in our DFT code, 8 runs (108 to 109 atoms): 29 to 91 s each on one H100.", "a search for paths on the learned potential PET-MAD-S 1.6, 2 runs (109 atoms): 2,000 to 3,050 s each on 4 vCPUs (AMD EPYC 9755).", "r²SCAN relaxation of an element's crystal in our DFT code (1 atoms): 11 s on 8 vCPUs (AMD EPYC).", "PBEsol relaxation of an element's crystal in our DFT code (1 atoms): 8 s on 8 vCPUs (AMD EPYC).", "RPBE relaxation of an element's crystal in our DFT code (1 atoms): 9 s on 8 vCPUs (AMD EPYC).", "searches for lower electronic states, and single points in r²SCAN, PBEsol and RPBE, in our DFT code (108 atoms): 27 s on one H200."]}